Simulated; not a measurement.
{"formula": "CeCrPO", "space_group": "P4/nmm", "property": "band gap", "method": {"name": "HSE06, without phonons or spin–orbit coupling", "program": "dft", "known_error": "In our tests HSE06 left no gap in two magnets that are measured to have one of about 1 eV or more."}, "notes": ["The calculation keeps the crystal's symmetry, so it could miss a gap that needs orbitals or charges to order, or atoms to pair.", "The remaining notes are on the crystal's structure and ground state.", "r²SCAN leaves the 4f electron of trivalent Ce at the Fermi level, which can make an insulator a metal. A partly filled 4f shell has several states in r²SCAN, and a calculation can end in one that is up to 0.1 eV per atom above the lowest.", "r²SCAN can give a metal moments that are too large, or that the real one lacks, and can choose the wrong order."], "caution": "Some of these results are doubtful; see the notes after them.", "structure": {"origin_choice": 2, "cell": {"a": 3.902, "c": 8.571}, "sites": [["Ce", "2c", 0.25, 0.25, 0.3528], ["Cr", "2a", 0.75, 0.25, 0], ["P", "2c", 0.25, 0.25, 0.8333], ["O", "2b", 0.75, 0.25, 0.5]], "relaxed_in": "r²SCAN", "starting_structure": "a calculated one from the Open Quantum Materials Database"}, "values": {"band_gap_eV": 0.0}, "ground_state": {"method": "r²SCAN", "program": "dft", "energy_above_hull_meV_per_atom": 0, "band_gap_eV": 0.0, "magnetic_order": "antiferromagnetic", "kind_of_order_is_decided_in_this_method": false}, "notes_on_the_results": {"notes": ["HSE06's state is the lower of two that were found with the d or f orbitals filled differently, by 19 meV per atom.", "The remaining notes are on the crystal's structure and ground state.", "The magnetic order is undecided, since the lowest states are too close to rank with confidence.", "In its magnetic order, a distortion shifts atoms by up to 0.01 Å, which is averaged out in the structure that is given."]}, "run_times": {"this_property": ["HSE06 single point with band energies (16 atoms, 96 k-points, bands at 5 k-points, spin-polarised): 42 min on 16 vCPUs (Intel Xeon).", "HSE06 single point with band energies (16 atoms, 96 k-points, bands at 5 k-points, spin-polarised): 51 min on 32 vCPUs (Intel Xeon).", "PBEsol+U single point, 2 runs (16 atoms, 12 k-points, spin-polarised): 35 to 40 s each on 4 vCPUs (Intel Xeon).", "PBEsol+U search for the lowest filling of the orbitals (16 atoms, 12 k-points, spin-polarised, light settings): 14 min on 4 vCPUs (Intel Xeon).", "Together these used 40 vCPU-hours."]}}